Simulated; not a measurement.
{"formula": "Co2Ni8Pd", "space_group": "C2/m", "property": "Bader charges", "method": {"name": "r²SCAN, with Bader's analysis of the density", "program": "our DFT code", "known_error": "In our tests on over 100 crystals, our DFT code's and VASP's mean charges of an element differed by 0.01 e in the median, and by about 0.3 e at most, in perchlorates, where our DFT code's match a calculation with all the electrons."}, "notes": ["Sites are numbered by element in the order of the structure's list, and are given only where an element's atoms differ by 0.05 e or more.", "A Bader charge is not an oxidation state: in a salt it's usually smaller, and in an alloy it also counts how the atoms share the space.", "Our own script averages the atoms' charges, and gives any maximum of the density on a bond between two like atoms of a non-metal or metalloid to those atoms.", "Electrons between the atoms, as in an electride, count as an atom's unless the density has a maximum there.", "The remaining notes are on the crystal's structure and ground state.", "r²SCAN puts the magnetic metals Cr, Fe and Co too low in energy beside many of their compounds, so one that has been made can seem unstable, most of all where that element is among its competing phases.", "r²SCAN can give a metal moments that are too large, or that the real one lacks, and can choose the wrong order."], "structure": {"cell": {"a": 12.785, "b": 3.51, "c": 5.566, "beta": 104.73}, "sites": [["Co", "4i", 0.271, 0, 0.3674], ["Ni", "4i", 0.0927, 0, 0.461], ["Ni", "4i", 0.1851, 0, 0.9079], ["Ni", "4i", 0.359, 0, 0.809], ["Ni", "4i", 0.4504, 0, 0.2815], ["Pd", "2a", 0, 0, 0]], "relaxed_in": "r²SCAN", "starting_structure": "a calculated one from the Alexandria database"}, "values": {"mean_charges_e": {"Co": 0.19, "Ni": 0.0, "Pd": -0.39}, "charges_of_unlike_sites_e": {"Ni1": -0.02, "Ni2": -0.01, "Ni3": 0.0, "Ni4": 0.04}, "mean_basin_volumes_Å3": {"Co": 10.4, "Ni": 10.7, "Pd": 14.5}}, "ground_state": {"method": "r²SCAN", "program": "our DFT code", "energy_above_hull_meV_per_atom": 26, "magnetic_order": "ferromagnetic"}, "run_times": {"this_property": ["Our DFT code, r²SCAN single point with Bader charges (11 atoms, 800 k-points, spin-polarised): 1.8 min on 16 vCPUs (AMD EPYC)."]}}